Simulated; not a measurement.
{"formula": "K2BeF4", "space_group": "Pnma", "property": "lattice thermal conductivity", "of": {"temperature_K": 600}, "method": {"name": "the phonons' Boltzmann equation with three-phonon, four-phonon and isotope scattering, and wave-like tunnelling between branches, on forces from r²SCAN", "program": "The DFT code, phono3py 4.13 and FourPhonon 1.3, with our own scripts for the force constants", "known_error": "In our tests near 300 K, some in PBEsol, crystals that were too anharmonic for this method or had imaginary modes came out at 0.3 to 4 times the measured value."}, "notes": ["An element's sites are numbered in the order in which the structure lists them.", "Wavevectors q are in the reciprocal axes of the conventional cell.", "The remaining notes are on the crystal's structure and ground state.", "The gap of a halide in r²SCAN is typically 25 to 35% too narrow, by our tests."], "caution": "Some of these results are doubtful; see the notes after them.", "values": {"conductivity_W_per_m_K": null}, "structure": {"cell": {"a": 7.286, "b": 5.614, "c": 9.802}, "sites": [["K", "4c", 0.0143, 0.25, 0.1906], ["K", "4c", 0.3424, 0.25, 0.9075], ["Be", "4c", 0.2656, 0.25, 0.5799], ["F", "4c", 0.1919, 0.25, 0.4307], ["F", "4c", 0.4772, 0.25, 0.5856], ["F", "8d", 0.1893, 0.0252, 0.6517]], "relaxed_in": "r²SCAN", "starting_structure": "a measured one from the Crystallography Open Database"}, "ground_state": {"method": "r²SCAN", "program": "dft", "energy_above_hull_meV_per_atom": 0, "magnetic_order": "none"}, "notes_on_the_results": {"notes": ["The conductivity isn't settled, since at 600 K the calculated widths of its phonons are on average 35.6% of their frequencies, counting none as over 100%, and we trust this perturbation theory only up to 8%. Without four-phonon scattering, whose calculated rates are unsure once they are so high, the mean width would be 10.1%. The fitted force constants give no imaginary phonon.", "The solution itself came to 0.56 W/(m K), as a mean over directions. That and the figures below may be far off, and count as no values. In our tests, crystals that were too anharmonic mostly came out at 0.4 to 0.9 times their measured conductivities, but CuI at 4 times. The force constants were fitted to the forces in 50 randomly displaced supercells, with Born charges found by perturbation theory with r²SCAN.", "By direction, the solution came to 0.58 W/(m K) along a, 0.56 along b and 0.55 along c.", "The heat capacity is 2.71 MJ/(m³ K). In displacements as large as classical thermal motion's, the cubic forces are 30% of the harmonic ones. The strongest bonds set that figure, which says little of a loosely held atom. Over all the modes, most of which carry little heat, the phonons' widths are on average 35.6% of their frequencies, and would be 10.1% without four-phonon scattering. Four-phonon collisions make 45% of the scattering of those that carry the heat.", "Half of the heat is carried by phonons below 42 cm⁻¹, and nine tenths below 212, in a spectrum that reaches 903 and whose widest gap runs from 566 to 803. Half is carried by free paths of over 1.0 nm, in modes that hold 0.49% of the heat capacity. Half is carried by phonons that are faster than 2.4 km/s, and half by those that live longer than 0.44 ps. These medians follow whichever modes still carry the heat, so more scattering can raise them.", "By frequency, in steps of 50 cm⁻¹ from zero, the shares of the heat are 55, 15, 10, 7, 5, 1, 0 and 2%, with 4% above 400. By branch, counted from the lowest at each wavevector, the first 6 carry 15, 37, 7, 4, 1 and 1%, and the other 78 together 35%.", "These are the 8 modes with the largest shares of the heat on this mesh of 175 wavevectors, each with its number of equivalent wavevectors, its frequency, speed and lifetime, and their joint share: branch 2 at q = (1/5, 0, 0), ×2, 26 cm⁻¹, 2.8 km/s, 3.8 ps, 6.9%; branch 2 at q = (0, 0, 1/5), ×2, 19 cm⁻¹, 2.8 km/s, 5.6 ps, 6.7%; branch 2 at q = (0, 1/7, 1/5), ×4, 30 cm⁻¹, 2.6 km/s, 1.9 ps, 4.5%; branch 2 at q = (1/5, 0, 1/5), ×4, 30 cm⁻¹, 2.6 km/s, 1.5 ps, 3.8%; branch 2 at q = (0, 1/7, 0), ×2, 23 cm⁻¹, 2.7 km/s, 2.4 ps, 3.8%; branch 3 at q = (0, 0, 1/5), ×2, 31 cm⁻¹, 4.4 km/s, 1.1 ps, 3.3%; branch 2 at q = (1/5, 1/7, 1/5), ×8, 38 cm⁻¹, 2.5 km/s, 0.77 ps, 3.1%; branch 1 at q = (1/5, 0, 0), ×2, 25 cm⁻¹, 2.7 km/s, 1.8 ps, 3.0%. The modes nearest Γ also stand for the longer waves that the mesh misses, so their shares, and those of the lowest frequencies, depend on the mesh. The four-phonon rates are sampled at random, so the lifetime and share of a mode that is scattered mostly that way can be far off.", "It would be 45% higher without four-phonon scattering, the same with one isotope of each element, and the same by relaxation times. Tunnelling between modes gives 81% of it, or 0.46 W/(m K), which is left out of the shares of the heat above. Our own correction for the longest sound waves, which phono3py's mesh samples poorly, gives 3% of the conductivity. In grains of 100 nm, whose walls scatter every phonon, it is 0.56 W/(m K), or 100% as much. That includes 0.46 W/(m K) of tunnelling, which was calculated again with the walls' scattering added to the modes' widths. Of the heat in those grains, tunnelling aside, half is carried below 44 cm⁻¹ and nine tenths below 214, and the lowest three branches carry 58%. With tunnelling, the conductivity within such a grain is 0.57 W/(m K) along a, 0.56 along b and 0.54 along c. Tunnelling isn't calculated again for the mean values without four-phonon scattering and with one isotope of each element, but is held at 0.46 W/(m K).", "By the fitted force constants, the lowest optical mode at Γ is 48 cm⁻¹, moving the atoms mostly along b, with 73% of its kinetic energy on F (48% on F2 and 20% on F3) and 25% on K (14% on K1 and 10% on K2); and the lowest mode of the waves that double the cell, at q = (0, 0, 1/2), is 34 cm⁻¹, moving the atoms mostly along b, with 57% of its kinetic energy on F (27% on F3 and 23% on F2) and 38% on K (19% on K1 and 19% on K2). Under 40 cm⁻¹ the fit can be off by tens of cm⁻¹, and can hide a weak instability. A mode can be low because its atoms are heavy, so these shares needn't show which atom is held most loosely.", "At 600 K its phonons are strongly damped. Heat then also shifts their frequencies, which is left out, and can change the value by a third or more. The widths and the four-phonon share may be too high, and the conductivity too low, since the crystal has stiff bonds, with phonons up to 903 cm⁻¹, and where such bonds swing, as in a molecular ion, this method can overstate four-phonon scattering.", "A separate calculation of its harmonic spectrum, by frozen waves, found no imaginary mode at its own wavevectors.", "The remaining notes are on the crystal's structure and ground state.", "Learned potentials relaxed some other structures of this formula and put them higher, and DFT didn't calculate them, so one may still be lower."]}, "run_times": {"this_property": ["Drawing of randomly displaced supercells: 3 s on 4 vCPUs (AMD EPYC).", "r²SCAN single point, 54 runs: from 8 s (84 atoms, 3 k-points) to 33 s (140 atoms, 6 k-points) on 16 vCPUs (AMD EPYC), summing to 14 min.", "r²SCAN DFPT permittivity and Born charges with their ground state (28 atoms, 24 k-points, further k-points of its own for the field's response): 15 s on 16 vCPUs (AMD EPYC).", "phono3py and FourPhonon, phonon Boltzmann transport with three-phonon scattering and randomly sampled four-phonon processes, after a fit of force constants to given forces (28 atoms, 175 three-phonon q-points): 5.4 min on 16 vCPUs (AMD EPYC).", "Together these used 5.3 vCPU-hours."]}}